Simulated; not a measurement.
{"formula": "Eu3Rh", "space_group": "Pnma", "property": "electric field gradients and quadrupole couplings", "method": {"name": "r²SCAN", "program": "dft", "known_error": "In our tests on 74 crystals, none a known magnet or with a U, 83 quadrupole couplings lay typically 10% from the measured ones, but small ones can be far off, and in four salts with nearly degenerate d orbitals Fe's Mössbauer splittings were mostly 1.6 to 3 times too large."}, "notes": ["The gradients are for atoms at rest. Vzz is the tensor's principal value of largest size. A coupling is the size of eQVzz/h, for the isotope's tabulated quadrupole moment Q (Stone, IAEA, INDC(NDS)-0833, 2021). A site's number counts its element's sites in the structure's order.", "Spin–orbit coupling is left out, which can move the gradients at and beside Eu. In our tests it moved some heavy elements' by next to nothing, and Bi's in Bi₂Se₃ by over half.", "We haven't compared a gradient at Eu with measurement, so the known error doesn't cover it.", "The gradients are those of the magnetic state, whose order, uneven filling of the orbitals or slight distortion can give a site a gradient or an asymmetry that the structure's symmetry forbids. Where it makes a site's atoms differ, the largest is given. An NQR line leaves out the hyperfine field of that order, which would split it.", "The remaining notes are on the crystal's structure and ground state.", "r²SCAN puts Eu's filled 4f levels too high, which narrows the gap of a compound of divalent Eu or closes it, and its volume can be 5% too small.", "r²SCAN can choose the wrong magnetic order in a metal."], "caution": "Some of these results are doubtful; see the notes after them.", "values": {"sites": {"Eu1": {"Vzz_1e21_V_per_m2": 7.93, "asymmetry": 0.84, "Vzz_axis": "along b", "isotope": "151Eu", "quadrupole_coupling_size_MHz": 173, "highest_NQR_line_MHz": 47.0}, "Eu2": {"Vzz_1e21_V_per_m2": 8.26, "asymmetry": 0.63, "Vzz_axis": "at 79° to its shortest bond (to Rh)", "isotope": "151Eu", "quadrupole_coupling_size_MHz": 180, "highest_NQR_line_MHz": 50.8}, "Rh": {"Vzz_1e21_V_per_m2": 4.17, "asymmetry": 0.61}}}, "structure": {"cell": {"a": 7.673, "b": 9.713, "c": 6.621}, "sites": [["Eu", "4c", 0.0435, 0.25, 0.1429], ["Eu", "8d", 0.1715, 0.0672, 0.6642], ["Rh", "4c", 0.3805, 0.25, 0.9588]], "relaxed_in": "r²SCAN", "starting_structure": "a calculated one from the Materials Project"}, "ground_state": {"method": "r²SCAN", "program": "dft", "energy_above_hull_meV_per_atom": 0, "magnetic_order": "ferromagnetic"}, "notes_on_the_results": {"notes": ["At Rh, a coarser mesh of k-points may change the gradient by up to a quarter, or by 0.04 × 10²¹ V/m² where it is small.", "Where the asymmetry is near 1, Vzz's sign and axis say little."]}, "run_times": {"this_property": ["r²SCAN single point with electric field gradients, 2 runs (16 atoms, spin-polarised): 2.2 min (180 k-points) and 4.3 min (420 k-points) on 16 vCPUs (AMD EPYC)."]}}